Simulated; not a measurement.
{"formula": "Fe4OF6", "space_group": "P-1", "property": "orbital make-up of the electronic states", "method": {"name": "r²SCAN+U (U = 2.5 eV on Fe), with Löwdin's projections of the states", "program": "our DFT code", "known_error": "In our tests on eleven compounds of Cr to Ni, VASP's U, which acts on other orbitals than our DFT code's, gave the d states 1 to 9 points more of the valence edge, in one made the lowest empty state another band's, and moved the d states' centre up by up to 0.4 eV and the anion's p down by up to 0.6 in the five where those were compared, while another choice of orbitals often changes a share by 10 to 60% of itself."}, "notes": ["Our DFT code projects the states on free atoms' orbitals, made orthogonal by Löwdin's method, and our own script averages over energy, so counts and shares are approximate.", "A shell's centre is the mean energy of the middle 80% of its filled states, over all its element's atoms, and its marks are the means around their 10% and 90% points. Its count includes its share of the bonds, so a formally empty shell has one too.", "What a shell has below the lowest energy that is counted, as in the 2s bands of N, O and F, is left out, so its count can be short.", "Energies are from the valence-band top, and states are counted down to −12 eV. A shell may have gaps between its marks, so its centre is a mean and needn't be a level. Weight in a distant band can pull a mark far out, and the centre too.", "The U lowers the filled states of the shell that it acts on and raises the empty ones, so these figures depend on its size.", "The shares of the highest filled and the lowest empty state are means over any states that are degenerate with them. Those within 0.3 eV can differ, since a flatter band nearby can outweigh that state.", "The remaining notes are on the crystal's structure and ground state.", "In our tests on five chlorides and bromides, the gap in r²SCAN with a U was up to 1.5 eV too narrow. We have tested no fluoride, whose gap may be several eV too narrow.", "r²SCAN+U can choose the wrong magnetic order, or give one to a crystal that really has none."], "caution": "Some of these results are doubtful; see the notes after them.", "values": {"filled_shells": {"Fe 3d": {"electrons_per_atom": 6.1, "centre_eV": -3.35, "lower_mark_eV": -6.4, "upper_mark_eV": -0.4}, "O 2p": {"electrons_per_atom": 5.3, "centre_eV": -3.98, "lower_mark_eV": -6.2, "upper_mark_eV": -1.6}, "F 2p": {"electrons_per_atom": 5.7, "centre_eV": -5.42, "lower_mark_eV": -7.1, "upper_mark_eV": -3.3}}, "shares_within_0.3_eV_of_the_valence_band_top_percent": {"Fe 3d": 93, "F 2p": 4, "O 2p": 2, "the rest": 1}, "shares_within_0.3_eV_of_the_conduction_band_bottom_percent": {"Fe 3d": 17, "F 2p": 2, "O 2p": 2, "the rest": 79}, "shares_of_the_highest_filled_state_percent": {"Fe 3d": 90, "F 2p": 5, "O 2p": 4, "the rest": 1}, "shares_of_the_lowest_empty_state_percent": {"Fe 3d": 13, "O 2p": 1, "F 2p": 1, "the rest": 85}}, "structure": {"cell": {"a": 5.096, "b": 7.056, "c": 7.065, "alpha": 91.41, "beta": 90.26, "gamma": 90.51}, "sites": [["Fe", "2i", 0.0309, 0.2468, 0.0285], ["Fe", "2i", 0.0576, 0.2464, 0.5099], ["Fe", "2i", 0.4414, 0.9888, 0.2551], ["Fe", "2i", 0.4683, 0.4755, 0.2567], ["O", "2i", 0.2543, 0.2462, 0.2526], ["F", "2i", 0.1262, 0.7838, 0.2272], ["F", "2i", 0.2443, 0.5589, 0.5224], ["F", "2i", 0.2482, 0.5289, 0.9599], ["F", "2i", 0.2499, 0.9523, 0.536], ["F", "2i", 0.2553, 0.9796, 0.9396], ["F", "2i", 0.3788, 0.2658, 0.6959]], "relaxed_in": "r²SCAN+U (U = 2.5 eV on Fe)", "starting_structure": "a calculated one from the Materials Project"}, "ground_state": {"method": "r²SCAN+U", "program": "our DFT code", "energy_above_hull_meV_per_atom": 37, "magnetic_order": "antiferromagnetic"}, "notes_on_the_results": {"notes": ["The rest of the states lies in shells that aren't named, such as most elements' outer s, or in no orbital, as between the atoms. At the conduction-band bottom it is so large that the named shells are a poor description. Most metals' empty p shells aren't projected on, so their neighbours' counts and shares take in part of that weight.", "The remaining notes are on the crystal's structure and ground state.", "The crystal's relaxation began in space group P1 with 22 atoms in the primitive cell, and ended within 0.03 Å of the higher symmetry of space group P-1.", "The lowest calculated mixture of competing phases rests on the fitted energy of Fe, with which that metal's compounds are usually off by 0.1 eV for each of its atoms, and seldom by over 0.3. Alloys and other metal-rich compounds of Fe are left out in r²SCAN+U, and one of them might lower the mixture.", "The electrons with a U may settle in several states, and this is the lowest that a search found in this cell."]}, "run_times": {"this_property": ["Our DFT code, r²SCAN+U single point with density of states (22 atoms, 80 k-points, 704-point k-mesh for the density of states, spin-polarised): 11 min on 16 vCPUs (Intel Xeon)."]}}